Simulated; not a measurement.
{"material": "amorphous Hf₆₀Zr₃₃Sr₇ oxide", "nominal_atomic_percent": {"Hf": 20.48, "O": 65.87, "Sr": 2.39, "Zr": 11.26}, "how_its_cells_were_made": "The learned potential PET-MAD-S 1.6 cooled 6 melts of about 98 atoms (starting temperature 4400 to 4500 K) at 97 to 300 K/ps, with its pressure corrected to DFT's, to 45% of their starting temperature, and then to 300 K in a few ps. VASP, in r²SCAN+rVV10 without spin, then relaxed each glass's atoms and volume at 0 K. Springs kept the hot anions from pairing. So fast a quench leaves more disorder than a real glass has, and the composition may really crystallise or unmix.", "cell": "Number 6 of 6. One cell's values scatter about the glass's.", "atoms_in_the_cell": {"Hf": 20, "O": 64, "Sr": 2, "Zr": 11}, "structure": {"method": "A learned potential's quench, last relaxed in r²SCAN+rVV10 by our DFT code.", "cubic_cell_side_angstrom": 10.601, "positions_angstrom": {"Hf": [[5.46, 8.2, 4.21], [7.92, 10.49, 10.56], [1.38, 3.15, 0.32], [6.96, 0.59, 3.21], [9.08, 0.45, 7.18], [4.89, 4.23, 0.67], [9.09, 8.45, 4.58], [7.22, 6.28, 10.26], [6.36, 9.17, 7.81], [1.94, 6.65, 0.6], [6.1, 1.48, 6.06], [6.56, 4.45, 3.57], [10.26, 5.51, 3.23], [8.26, 2.98, 1.27], [9.29, 3.06, 5.07], [1.51, 1.48, 4.9], [7.0, 3.21, 8.82], [4.0, 3.99, 6.44], [5.24, 9.0, 0.61], [9.95, 4.85, 9.09]], "O": [[2.89, 5.33, 7.67], [2.57, 6.55, 2.62], [7.48, 8.36, 0.61], [10.18, 9.22, 2.93], [3.74, 10.31, 0.14], [10.2, 2.53, 1.11], [6.57, 2.57, 2.47], [8.43, 7.49, 6.19], [10.45, 1.95, 6.39], [5.44, 2.5, 10.3], [8.75, 6.95, 3.04], [4.28, 8.33, 8.43], [7.93, 1.78, 10.02], [2.45, 2.67, 6.53], [8.55, 0.84, 1.87], [9.96, 9.8, 0.4], [10.42, 1.86, 3.79], [5.34, 0.55, 4.37], [4.87, 0.19, 7.29], [10.57, 5.8, 7.49], [1.5, 0.97, 0.83], [7.25, 10.4, 6.47], [1.83, 7.86, 6.84], [7.82, 2.18, 7.24], [6.82, 4.97, 1.4], [7.3, 9.19, 3.86], [3.48, 5.51, 10.46], [5.25, 2.66, 7.68], [9.83, 9.81, 5.84], [0.19, 6.68, 1.63], [8.3, 9.72, 8.64], [6.76, 7.19, 8.39], [4.68, 8.75, 2.45], [4.74, 4.74, 2.68], [2.06, 0.11, 6.18], [6.28, 10.6, 1.38], [0.45, 7.16, 4.49], [6.19, 6.35, 4.41], [1.97, 8.73, 1.38], [7.86, 4.51, 5.27], [0.1, 0.14, 8.5], [1.7, 0.01, 3.43], [8.78, 4.04, 3.02], [3.0, 5.14, 5.08], [5.35, 7.11, 0.01], [2.83, 2.54, 3.92], [5.45, 3.35, 5.09], [3.36, 8.55, 4.68], [0.9, 5.08, 10.34], [2.73, 2.35, 9.41], [1.04, 4.34, 2.24], [5.39, 8.44, 6.16], [2.65, 10.56, 8.55], [0.19, 4.53, 4.95], [8.05, 4.8, 7.94], [5.84, 4.89, 9.49], [0.23, 3.01, 9.03], [9.21, 6.72, 10.06], [3.21, 3.23, 1.32], [6.03, 10.22, 9.55], [8.34, 4.23, 10.25], [5.28, 5.5, 7.0], [1.48, 7.91, 9.68], [7.84, 1.67, 4.71]], "Sr": [[10.18, 8.16, 8.06], [3.76, 0.95, 2.32]], "Zr": [[1.83, 8.39, 3.36], [1.66, 9.85, 10.22], [2.83, 4.42, 3.17], [4.44, 6.36, 8.71], [4.38, 1.05, 9.17], [1.41, 1.65, 7.97], [1.48, 6.0, 6.24], [3.31, 9.23, 6.71], [0.02, 0.61, 2.15], [7.18, 5.98, 6.5], [9.39, 8.01, 1.33]]}}, "density": {"method": "The volume that VASP's r²SCAN+rVV10 gave after the learned potential's quench.", "known_error": "It was 4% from the measured density (root mean square) in 45 oxide glasses and dense films.", "g_per_cm3": 8.05}, "thermal_conductivity": {"method": "Calculated by the harmonic theory of Allen and Feldman, in r²SCAN+rVV10 without spin, by our plane-wave PAW DFT code. That relaxed the cell's atoms again at its volume, to 0.003 eV/Å, and found its force constants by perturbation theory, at 500 eV and Γ. They were interpolated to 4×4×4 wavevectors, with the long-ranged forces of the Born charges. A mode's diffusivity sums its couplings to the others by the heat flux, and we gave that sum's delta function a Gaussian's standard deviation of 1.1 meV, which is four spacings of the lower half of the modes. The modes have Bose–Einstein statistics, and the structure is frozen at every temperature. Anharmonicity, the long free paths of sound waves, any electrons' heat and a film's interfaces are left out.", "known_error": "It usually reads low, and it failed its check on films. For about 55 bulk oxide glasses at room temperature, it gave a median 0.8 of the measured value, and 0.65 to 1.1 for eight in ten. About a quarter of those were measured as diffusivities, which we multiplied by our own heat capacities. For 19 oxide and nitride films the median was 0.8 too, but that range was 0.5 to 1.6, and it predicted the changes between one laboratory's films no better than assuming none. In–Zn and In–Ga–Zn oxides read 0.45 to 0.75, and no oxide of Hf or Zr could be checked. Other temperatures are nearly unchecked, and the cold values can be much lower still, as Si₃N₄'s was at 100 K.", "at_300_k_w_per_m_k": 0.928, "along_x_y_and_z_at_300_k_w_per_m_k": [0.894, 0.931, 0.958], "by_temperature_w_per_m_k": {"100 K": 0.444, "150 K": 0.628, "200 K": 0.763, "250 K": 0.859, "300 K": 0.928, "400 K": 1.01, "500 K": 1.06, "600 K": 1.09}}, "dielectric_response": {"method": "Perturbation theory in r²SCAN+rVV10 by our DFT code, on a shifted 2×2×2 mesh, with the ions' part from the harmonic modes at Γ. One soft mode can dominate that part in a cell.", "known_error": "These weren't themselves checked against measurements. In 356 oxide cells both constants were a median 2% above those of a method in VASP, whose static constant erred by about 25% against measured oxides. That one was 1.6 to 1.8 times too high for five of nine films with much La or Zr, and only 0.4 to 0.6 of the four highest measured constants, those of Nb₂O₅, SrTa₂O₆, LaLuO₃ and a bismuth borate.", "electronic_dielectric_constant": 4.53, "static_dielectric_constant": 22.1, "mean_born_charges_e": {"Hf": 5.08, "O": -2.56, "Sr": 2.64, "Zr": 5.19}}, "notes_on_the_results": {"remarks": ["1 of the 6 melts showed Bragg peaks at first, and ended amorphous only when cooled again, faster."]}, "run_times": ["r²SCAN+rVV10 relaxation, perturbation theory with a field and Allen–Feldman sums in our DFT code (97 atoms): 740 s on 16 vCPUs (AMD EPYC)."]}